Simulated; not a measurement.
{"formula": "HfMnSi2", "space_group": "Pbam", "property": "electric field gradients and quadrupole couplings", "method": {"name": "r²SCAN", "program": "dft", "known_error": "In our tests on 74 crystals, none a known magnet or with a U, 83 quadrupole couplings lay typically 10% from the measured ones, but small ones can be far off, and in four salts with nearly degenerate d orbitals Fe's Mössbauer splittings were mostly 1.6 to 3 times too large."}, "notes": ["The gradients are for atoms at rest. Vzz is the tensor's principal value of largest size. A coupling is the size of eQVzz/h, for the isotope's tabulated quadrupole moment Q (Stone, IAEA, INDC(NDS)-0833, 2021). A site's number counts its element's sites in the structure's order.", "Spin–orbit coupling is left out, which can move the gradients at and beside Hf. In our tests it moved some heavy elements' by next to nothing, and Bi's in Bi₂Se₃ by over half.", "The gradients are those of the magnetic state, whose order, uneven filling of the orbitals or slight distortion can give a site a gradient or an asymmetry that the structure's symmetry forbids. Where it makes a site's atoms differ, the largest is given. An NQR line leaves out the hyperfine field of that order, which would split it.", "The remaining notes are on the crystal's structure and ground state.", "r²SCAN can give a metal moments that are too large, or that the real one lacks, and can choose the wrong order."], "values": {"sites": {"Hf1": {"Vzz_1e21_V_per_m2": 4.3, "asymmetry": 0.77, "isotope": "177Hf", "quadrupole_coupling_size_MHz": 351, "highest_NQR_line_MHz": 70.3}, "Hf2": {"Vzz_1e21_V_per_m2": 17.8, "asymmetry": 0.06, "isotope": "177Hf", "quadrupole_coupling_size_MHz": 1454, "highest_NQR_line_MHz": 312}, "Mn1": {"Vzz_1e21_V_per_m2": -1.6, "asymmetry": 0.07, "Vzz_axis": "towards a neighbouring Mn", "isotope": "55Mn", "quadrupole_coupling_size_MHz": 12.8, "highest_NQR_line_MHz": 3.83}, "Mn2": {"Vzz_1e21_V_per_m2": 1.35, "asymmetry": 0.22, "Vzz_axis": "at 71° to its shortest bond (to Si)", "isotope": "55Mn", "quadrupole_coupling_size_MHz": 10.8, "highest_NQR_line_MHz": 3.2}, "Si1": {"Vzz_1e21_V_per_m2": 3.01, "asymmetry": 0.67}, "Si2": {"Vzz_1e21_V_per_m2": -2.97, "asymmetry": 0.71}, "Si3": {"Vzz_1e21_V_per_m2": -5.38, "asymmetry": 0.47}, "Si4": {"Vzz_1e21_V_per_m2": -5.56, "asymmetry": 0.2}, "Si5": {"Vzz_1e21_V_per_m2": -2.73, "asymmetry": 0.37}}}, "structure": {"cell": {"a": 8.973, "b": 9.773, "c": 7.866}, "sites": [["Hf", "4g", 0.169, 0.1805, 0], ["Hf", "8i", 0.1734, 0.4523, 0.246], ["Mn", "4e", 0, 0, 0.2449], ["Mn", "8i", 0.0833, 0.7489, 0.2483], ["Si", "4g", 0.0384, 0.6184, 0], ["Si", "4g", 0.1243, 0.8965, 0], ["Si", "4h", 0.0438, 0.6218, 0.5], ["Si", "4h", 0.1101, 0.8972, 0.5], ["Si", "8i", 0.1656, 0.1804, 0.3507]], "relaxed_in": "r²SCAN", "starting_structure": "a calculated one from the Materials Project"}, "ground_state": {"method": "r²SCAN", "program": "dft", "energy_above_hull_meV_per_atom": 0, "magnetic_order": "antiferromagnetic"}, "notes_on_the_results": {"notes": ["By Löwdin's projections, Mn1's d orbitals hold 5.99 electrons, and dxy + dx²−y² − (dxz + dyz)/2 − dz² is +0.05, with z along the axis of Vzz; Mn2's d orbitals hold 5.98 electrons, and dxy + dx²−y² − (dxz + dyz)/2 − dz² is +0.07, with z along the axis of Vzz. These counts move charge from anions to cations, so they compare only between sites with like neighbours, and to about 0.03 electron. A positive imbalance makes Vzz more positive, but uneven p orbitals, which aren't counted, often outweigh it.", "At Hf1, Hf2, Si1, Si2, Si3, Si4 and Si5, a coarser mesh of k-points may change the gradient by up to a quarter, or by 0.04 × 10²¹ V/m² where it is small."]}, "run_times": {"this_property": ["r²SCAN single point with electric field gradients, 2 runs (48 atoms, spin-polarised): 8.6 min (96 k-points) and 12 min (160 k-points) on 16 vCPUs (AMD EPYC).", "r²SCAN single point (48 atoms, 150 k-points, spin-polarised): 14 min on 16 vCPUs (AMD EPYC).", "Together these used 9.3 vCPU-hours."]}}